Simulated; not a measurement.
{"property": "adsorption energy", "adsorbate": "AlEt3", "adsorbate_name": "triethylaluminium", "adsorbate_formula": "C6H15Al", "surface": "TiN(111), with a full layer of NH in the places of the next N", "series": ["Adsorption of compounds of Al on TiN(111), with a full layer of NH in the places of the next N, changing the ligands", "Adsorption of AlEt3 on NHx-ended nitrides, changing the nitride", "Adsorption of AlEt3 on TiN(111), changing how the surface is ended"], "definition": "The energy of the slab with one adsorbate, less those of the relaxed clean slab and the free adsorbate, so that a negative one means binding. It has no zero-point, thermal or spin–orbit term.", "method": "Plane-wave PAW DFT, with a dipole correction and Gaussian smearing of 0.2 eV, extrapolated to none. r²SCAN+rVV10 relaxed the slabs at a cutoff of 570 eV with a shifted 2×2 mesh, and their energies are single points with a shifted 3×3 mesh. rev-vdW-DF2 and vdW-DF2 each relaxed the lowest structure and its references again, with no search of its own (so a looser form may be lower in it) and with the slab scaled to its own lattice, at 510 eV (570 for vdW-DF2). The free adsorbate is in a box, at Γ with 0.01 eV of smearing, relaxed from a conformer that the learned potential OrbMol chose. The DFT code's cutoffs are the middle of a smooth edge, and its single points have its search for lower electronic states. The slab's runs have no spin.", "slab": "The slab was cut from the bulk crystal, with 7 atomic layers, of which 4 are Ti. The lowest 3 are held at the bulk's places. A held layer of O covers its back. Its cell has 48 Ti, 48 N, 12 H and 12 O, and one adsorbate on one side, which is 1.08 per nm².", "search": "The learned potential PET-MAD with D3 and another learned potential proposed poses from 240 starts and 48 further moves. DFT took a few steps in 10 trials, and went on to relax 4. The search was for the whole molecule, and didn't look for its reactions, whose products may lie much lower. Starts were put in contact, so a barrier may lie between the gas and a structure here.", "known_errors": "This sort of face wasn't checked against measurements. On others r²SCAN+rVV10 mostly bound small adsorbates too strongly, with mean errors of 23% for atoms, radicals and CO on bare metals, 31% for other molecules there and 41% on bare conducting compounds. Against the RPA on its own structures, on Cu, Ru, Mo and TiN, r²SCAN+rVV10 bound molecules more strongly by 0.42 eV on average (44%, in 38 cases), and atoms and radicals by 0.45 eV (12%, in 17). rev-vdW-DF2 did so by 21% and 13%. In 70 random cases, two searches that were at least as thorough as this one differed by over 0.05 eV in five (by up to 1.2 eV, or about 50%), and in a sixth only one of them found a minimum with the molecule whole. So a lower structure is missed in a few per cent or more. In 25 cases, 1.3 to 2 times the area moved the energy by 0.02 eV on average (1%), and 0.19 at most. On ten metallic faces two more held layers moved CO's and O's energies by 0.06 eV on average (2%), and by 0.13 at most.", "notes": ["The full, ordered layer is an idealised ending.", "The energies count from a single molecule, but its vapour can be largely dimers or larger clusters, from which it would bind less strongly."], "adsorption_energy_eV": {"r²SCAN+rVV10": -1.16, "rev-vdW-DF2": -0.93, "vdW-DF2": -0.57}, "agreement": "The 3 functionals agree on the sign. They span 0.59 eV, or 51% of r²SCAN+rVV10's value.", "log10_of_the_desorption_rate_per_s": {"about": "Only an estimate, which takes the binding energy for the barrier. Its prefactor of 1e16 per second is assumed, and could be off by two or three powers of ten. Each 0.1 eV of error in the energy is about another, and r²SCAN+rVV10 mostly binds too strongly, so the true rate is probably higher, and may lie outside the range. A reaction may come first.", "150 °C": {"r²SCAN+rVV10": 2, "range_over_the_functionals": [2, 9]}, "300 °C": {"r²SCAN+rVV10": 6, "range_over_the_functionals": [6, 11]}}, "in_r²SCAN+rVV10": {"geometry": {"about": "A bond here is a distance within 0.4 Å of the sum of two covalent radii, or 0.3 Å with H.", "binding": "Its Al is bonded to 1 N of the surface. Within the slab 1 Ti–H bond formed.", "bonds_to_the_surface": {"adsorbate Al (which had bonds to 3 C) to surface N (which had bonds to 1 H and 3 Ti)": {"ang": [2.04], "bond_index_ICOBI": [0.49]}}, "height_of_its_lowest_Al_over_the_outermost_N_ang": 2.21, "its_most_changed_bonds_free_and_adsorbed_ang": {"Al–C": [[1.963, 2.021], [1.963, 2.015], [1.963, 2.006]]}, "angles_free_and_adsorbed_deg": {"at its bonded Al": [[119.9, 120.0, 120.1], [105.5, 106.3, 106.3]]}, "largest_move_in_the_slab_but_for_H_ang": {"N": 0.21}, "shortest_distance_to_its_periodic_images_ang": 4.3}, "parts_of_the_energy_eV": {"straining_the_slab": 0.82, "straining_the_adsorbate": 0.84, "between_its_periodic_images_without_the_slab": -0.01, "joining_the_two_in_those_shapes": -2.81}, "rVV10's_term_within_the_whole_eV": -0.66, "bader_charges_e": {"net_on_the_adsorbate's_atoms": 0.03, "at_its_closest_bonds_before_and_after": {"adsorbate Al (which had bonds to 3 C)": [2.32, 2.39], "surface N (which had bonds to 1 H and 3 Ti)": [-1.45, -1.71]}}, "dipole_of_the_free_adsorbate_debye": 0.01, "work_function_clean_and_covered_eV": [2.49, 4.02], "other_relaxed_structures": [{"binding": "Its Al is bonded to 1 N of the surface. Within the slab 1 Ti–H bond formed.", "closest_bonds": ["adsorbate Al (which had bonds to 3 C) to surface N (which had bonds to 1 H and 3 Ti), 2.06 Å"], "energy_from_the_same_zero_eV": -1.08}, {"binding": "No atom of it is within bonding distance of the surface, and it has no ordinary hydrogen bond.", "energy_from_the_same_zero_eV": -0.87}], "structure": {"about": "In Å, from the slab's nearest atom, with z along the outward normal.", "cell_ang": [[10.347, 0.0, 0.0], [-5.174, 8.961, 0.0], [0.0, 0.0, 31.0]], "adsorbate": ["Al -2.59 -1.04 1.22", "C -0.77 1.25 2.11", "C -0.92 -0.27 2.03", "H 0.06 1.58 2.74", "H -0.63 1.69 1.12", "H -1.68 1.71 2.52", "H -1.05 -0.65 3.06", "H 0.03 -0.73 1.72", "C -5.45 -0.72 2.21", "C -4.12 0.03 1.97", "H -6.19 -0.12 2.74", "H -5.92 -1.05 1.28", "H -5.28 -1.62 2.81", "H -4.32 1.01 1.51", "H -3.71 0.29 2.95", "C -1.48 -3.73 2.20", "C -2.76 -2.90 2.00", "H -1.06 -4.09 1.26", "H -0.70 -3.14 2.68", "H -1.64 -4.62 2.83", "H -3.15 -2.66 3.01", "H -3.55 -3.53 1.57"], "nearest_atoms_of_the_slab": ["H 0.00 0.00 0.00", "H -5.05 0.09 -0.02", "H 0.07 3.11 0.01", "H -2.56 -4.48 0.00", "H 0.00 -2.87 0.01", "N -2.60 -1.40 -0.79", "H -2.70 -2.37 -0.41", "H -7.75 -1.42 0.01", "H -2.60 1.60 0.03", "H -5.13 -2.92 0.02", "H 0.02 -5.93 0.02", "N 0.04 3.07 -1.00", "N -5.16 0.09 -1.03", "N -2.56 -4.39 -1.01", "N 0.05 0.07 -1.01", "N 0.04 -2.91 -1.00", "N -2.56 1.57 -0.99", "N -7.72 -1.41 -1.00", "N -5.13 -2.91 -0.99", "N 0.03 -5.90 -1.00", "H -7.73 1.56 0.02", "Ti 0.89 1.57 -2.06", "Ti -1.70 0.06 -2.01", "Ti -1.69 3.06 -2.06", "H -2.54 4.56 0.03", "Ti -1.65 -2.93 -2.12", "Ti -4.28 1.58 -2.08", "Ti -6.87 0.09 -2.06"]}}, "as_the_other_functionals_relaxed_it": {"rev-vdW-DF2": {"lattice_longer_by_percent": 0.1, "bond_from_its_Al_to_N_ang": 2.08}, "vdW-DF2": {"lattice_longer_by_percent": 2.5, "bond_from_its_Al_to_N_ang": 2.2}}, "orbital_levels_from_the_vacuum_eV": {"about": "An empty level within 1.2 eV of the vacuum is left out.", "r²SCAN+rVV10": {"free_adsorbate": {"highest_filled": -5.91}}}, "runs_below": "They are those on the slab with its adsorbate, and any that ran out of memory. The references' had like inputs, and are left out with their warnings. The first steps were stopped after six on purpose, which the DFT code can call a failure.", "run_times": ["relaxations with a learned potential, and not DFT (142 atoms): 53 s on one shared H100.", "search for poses with the learned potential PET-MAD-S 1.6.0 and D3 (142 atoms): 1,100 s on 16 vCPUs (Intel Xeon).", "r²SCAN+rVV10 first steps from several poses in the DFT code, 3 runs (142 atoms): 744 to 1,451 s each on 8 vCPUs (AMD EPYC).", "r²SCAN+rVV10 relaxation, 4 runs (142 atoms): 135 to 219 s each on 8 vCPUs (AMD EPYC, Intel Xeon).", "run in the DFT code that needed more memory, 2 runs: 398 to 876 s each on 8 vCPUs (AMD EPYC).", "r²SCAN+rVV10 single point (142 atoms): 578 s on 16 vCPUs (AMD EPYC).", "r²SCAN+rVV10 single point, 3 runs (142 atoms): 768 to 1,360 s each on 8 vCPUs (AMD EPYC, Intel Xeon).", "rev-vdW-DF2 relaxation (142 atoms): 459 s on 8 vCPUs (AMD EPYC).", "rev-vdW-DF2 single point (142 atoms): 162 s on 8 vCPUs (AMD EPYC).", "vdW-DF2 relaxation (142 atoms): 578 s on 8 vCPUs (AMD EPYC).", "vdW-DF2 single point (142 atoms): 104 s on 16 vCPUs (AMD EPYC)."]}